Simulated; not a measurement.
{"formula": "Ca4RhCuZn2", "space_group": "P-6m2", "property": "electric field gradients and quadrupole couplings", "method": {"name": "r²SCAN+rVV10", "program": "dft", "known_error": "In our tests on 74 crystals, 83 quadrupole couplings of various elements lay typically 10% from the measured ones, and within 25% four times in five, though small ones can be far off."}, "notes": ["The gradients are for atoms at rest. Vzz is the tensor's principal value of largest size. A coupling is the size of eQVzz/h, for the isotope's tabulated quadrupole moment Q (Stone, IAEA, INDC(NDS)-0833, 2021). A site's number counts its element's sites in the structure's order."], "structure": {"cell": {"a": 4.226, "c": 14.267}, "sites": [["Ca", "2g", 0, 0, 0.3683], ["Ca", "2h", "1/3", "2/3", 0.1293], ["Rh", "1e", "2/3", "1/3", 0], ["Cu", "1f", "2/3", "1/3", 0.5], ["Zn", "1a", 0, 0, 0], ["Zn", "1d", "1/3", "2/3", 0.5]], "relaxed_in": "r²SCAN+rVV10", "starting_structure": "a calculated one from the Open Quantum Materials Database"}, "values": {"sites": {"Ca1": {"Vzz_1e21_V_per_m2": 0.35, "asymmetry": 0.0, "isotope": "43Ca", "quadrupole_coupling_size_MHz": 0.342, "highest_NQR_line_MHz": 0.073}, "Ca2": {"Vzz_1e21_V_per_m2": -0.1, "asymmetry": 0.0, "isotope": "43Ca", "quadrupole_coupling_size_MHz": 0.099, "highest_NQR_line_MHz": 0.021}, "Rh": {"Vzz_1e21_V_per_m2": 2.34, "asymmetry": 0.0}, "Cu": {"Vzz_1e21_V_per_m2": 3.88, "asymmetry": 0.0, "Vzz_axis": "along c", "isotope": "63Cu", "quadrupole_coupling_size_MHz": 20.7, "highest_NQR_line_MHz": 10.3}, "Zn1": {"Vzz_1e21_V_per_m2": 7.41, "asymmetry": 0.0, "isotope": "67Zn", "quadrupole_coupling_size_MHz": 21.9, "highest_NQR_line_MHz": 6.56}, "Zn2": {"Vzz_1e21_V_per_m2": 5.65, "asymmetry": 0.0, "isotope": "67Zn", "quadrupole_coupling_size_MHz": 16.7, "highest_NQR_line_MHz": 5.0}}}, "ground_state": {"method": "r²SCAN+rVV10", "program": "dft", "energy_above_hull_meV_per_atom": 40, "magnetic_order": "none"}, "notes_on_the_results": {"notes": ["By Löwdin's projections, Cu's d orbitals hold 9.79 electrons, and dxy + dx²−y² − (dxz + dyz)/2 − dz² is −0.01, with z along the axis of Vzz. These counts move charge from anions to cations, so they compare only between sites with like neighbours, and to about 0.03 electron. A positive imbalance makes Vzz more positive, but uneven p orbitals, which aren't counted, often outweigh it.", "At Ca1, Ca2, Rh, Zn1 and Zn2, a coarser mesh of k-points may change the gradient by up to a quarter, or by 0.04 × 10²¹ V/m² where it is small."]}, "run_times": {"this_property": ["r²SCAN+rVV10 single point with electric field gradients, 2 runs (8 atoms): 20 s (1,125 k-points) and 28 s (2,166 k-points) on 16 vCPUs (AMD EPYC).", "r²SCAN+rVV10 single point (8 atoms, 576 k-points): 50 s on 4 vCPUs (AMD EPYC).", "Together these used 16 vCPU-minutes."]}}